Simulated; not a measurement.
{"formula": "Mo2GaC", "space_group": "P6_3/mmc", "property": "Raman spectrum", "method": {"name": "harmonic modes at Γ, from force constants by perturbation theory in r²SCAN", "program": "The DFT code, with our own scripts for the modes and their symmetries", "known_error": "In our tests on 8 metals, half of 23 measured Raman lines were met within 2.1%, but three were 13 to 15% off."}, "notes": ["The lines' areas aren't calculated.", "The k-points can move a metal's low modes far: in our tests a denser mesh raised one by half in one metal, and made a large imaginary one real in another."], "caution": "Some of these results are doubtful; see the notes after them.", "values": {"lines_allowed_by_symmetry": 4, "strongest_line_cm-1": null, "strongest_line_percent_of_area": null, "strongest_line_efficiency_1e-9_per_cm_per_sr": null, "total_efficiency_1e-9_per_cm_per_sr": null, "lines": [{"frequency_cm-1": 101, "symmetry": "E2g", "kinetic_energy_and_motion": "Ga 96%"}, {"frequency_cm-1": 178, "symmetry": "E1g", "kinetic_energy_and_motion": "Mo 100%"}, {"frequency_cm-1": 182, "symmetry": "E2g", "kinetic_energy_and_motion": "Mo 96%"}, {"frequency_cm-1": 249, "symmetry": "A1g", "kinetic_energy_and_motion": "Mo 100%"}], "optical_modes_by_where_symmetry_allows_them": {"Raman": "A1g + E1g + 2E2g", "infrared": "2A2u + 2E1u", "neither Raman nor infrared": "2B1g + 2B2u + 2E2u"}}, "structure": {"cell": {"a": 3.056, "c": 13.09}, "sites": [["Mo", "4f", "1/3", "2/3", 0.5889], ["Ga", "2c", "1/3", "2/3", 0.25], ["C", "2a", 0, 0, 0]], "relaxed_in": "r²SCAN", "starting_structure": "a calculated one from the Materials Project"}, "ground_state": {"method": "r²SCAN", "program": "dft", "energy_above_hull_meV_per_atom": 46, "magnetic_order": "none"}, "notes_on_the_results": {"notes": ["In r²SCAN the crystal has no gap, so any laser would be in resonance.", "A separate calculation of its harmonic spectrum, by frozen waves, found no imaginary mode at its own wavevectors."]}, "run_times": {"this_property": ["r²SCAN DFPT Γ-point phonons with their ground state (8 atoms, 1,024 k-points): 1.9 min on 16 vCPUs (AMD EPYC)."]}}